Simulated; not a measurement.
{"formula": "Bi2CdS4", "space_group": "C2/m", "property": "relaxed structure and ground state", "method": {"name": "BLYP", "program": "dft", "in_general": "The crystal is relaxed with density functional theory in a plane-wave PAW code, using BLYP, a GGA functional, with spin. DFT starts from a learned potential's guess (PET-MAD or PET-OMat) where that lies near the starting structure, and from the starting structure too where the guess goes far. A few collinear magnetic orders are tried wherever a moment survives, and the relaxation keeps the starting symmetry unless such an order lowers it. All this is at 0 K, for perfectly ordered crystals, without zero-point energy, spin–orbit coupling, a Hubbard U or long-range dispersion forces.", "caveats": ["Spin–orbit coupling, which is left out, may narrow or close this gap. In our tests on 266 insulators with bismuth, pooled over methods from PBE and r²SCAN to hybrids and G₀W₀, it took 0.45 eV off the gap in the median, and up to 1.7."]}, "structure": {"cell": {"a": 13.731, "b": 4.135, "c": 15.733, "beta": 116.06}, "sites": [["Bi", "4i", 0.2244, 0, 0.3745], ["Bi", "4i", 0.352, 0, 0.1286], ["Cd", "2a", 0, 0, 0], ["Cd", "2c", 0, 0, 0.5], ["S", "4i", 0.0005, 0, 0.1669], ["S", "4i", 0.1704, 0, 0.6695], ["S", "4i", 0.3336, 0, 0.9556], ["S", "4i", 0.3841, 0, 0.5486]], "relaxed_in": "BLYP", "starting_structure": "a calculated one from the Open Quantum Materials Database", "before_relaxation": {"space_group": "C2/m", "cell": {"a": 13.383, "b": 4.022, "c": 14.665, "beta": 116.51}, "sites": [["Bi", "4i", 0.2178, 0, 0.3686], ["Bi", "4i", 0.3482, 0, 0.1395], ["Cd", "2a", 0, 0, 0], ["Cd", "2c", 0, 0, 0.5], ["S", "4i", 0.0026, 0, 0.1753], ["S", "4i", 0.1722, 0, 0.6798], ["S", "4i", 0.332, 0, 0.9537], ["S", "4i", 0.389, 0, 0.5576]]}}, "values": {"volume_Å3_per_atom": 28.66, "density_g_per_cm3": 5.45, "formation_energy_eV_per_atom": -0.414, "band_gap_eV": 1.5, "least_direct_gap_eV": 1.57, "magnetic_order": "none"}, "notes_on_the_results": {"notes": ["Relaxed Bi₂CdS₄: space group C2/m, 14 atoms in the primitive cell, 28.66 Å³ per atom, 5.45 g/cm³", "Neighbours: Bi1 has 6 S at 2.65 to 3.36 Å. Bi2 has 5 S (1 at 2.62, 2 at 2.78 and 2 at 3.09 Å). Cd1 and Cd2 have 6 S at 2.62 to 2.93 Å [CdS₆ octahedron, uneven bonds, angles 84 to 96°]. S1 has 1 Cd at 2.62 Å and 3 Bi (2 at 2.78 and 1 at 3.36 Å). S2 has 1 Cd at 2.67 Å and 2 Bi at 2.78 Å. S3 and S4 have 3 Bi (1 at 2.62 to 2.65 and 2 at 3.09 Å) and 2 Cd at 2.91 to 2.93 Å. The shortest Bi–Cd distance is 3.99 Å.", "The strongest bonds, judged by their lengths, form chains, and the shortest contact between those is Bi–S at 3.09 Å.", "Formation energy: −0.414 eV per atom, from rhombohedral Bi (space group R-3m), hcp Cd (space group P6_3/mmc) and orthorhombic S₈ (space group Fddd).", "Magnetism: no moments survive from a start with parallel spins.", "Band gap (BLYP): 1.50 eV, indirect, from a point near k = (0, 0.3, 0) to a point near k = (0.58, 0, −0.63). The least direct gap is 1.57 eV, at the zone-boundary point k = (1, 0, −1). Spin–orbit coupling, which is left out, may narrow or close this gap. In our tests on 266 insulators with bismuth, pooled over methods from PBE and r²SCAN to hybrids and G₀W₀, it took 0.45 eV off the gap in the median, and up to 1.7. Here k is in the reciprocal axes of the conventional cell."]}, "run_times": {"this_calculation": ["The learned potential PET-MAD, first guess at the structure, which DFT may not use (14 atoms): 14 s on 4 vCPUs (AMD EPYC).", "BLYP single point (14 atoms, 36 k-points, spin-polarised): 8 s on 4 vCPUs (AMD EPYC).", "BLYP relaxation (14 atoms, 36 k-points, 10 steps): 16 s on 4 vCPUs (AMD EPYC).", "BLYP relaxation (14 atoms, 135 k-points, 2 steps): 8 s on 16 vCPUs (AMD EPYC).", "BLYP single point with band energies (14 atoms, 36 k-points, bands at 65 k-points): 6 s on 16 vCPUs (AMD EPYC).", "BLYP single point with band energies (14 atoms, 36 k-points, bands at 57 k-points): 13 s on 4 vCPUs (AMD EPYC).", "Together these used 7.1 vCPU-minutes."]}}